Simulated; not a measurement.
{"formula": "K2U2O7", "space_group": "P2_1/c", "property": "spontaneous polarisation and its reversal", "method": {"name": "the symmetry of the structure as r²SCAN relaxed it, within 0.03 Å", "program": "dft", "known_error": "A shallow polar well can be lost in this method, as that of SbSI, a real ferroelectric, was in our tests."}, "notes": ["The values leave out spin–orbit coupling.", "The remaining notes are on the crystal's structure and ground state.", "Where empty 5f levels set the gap, that in r²SCAN can be far narrower than a hybrid functional's, and we haven't tested it against measurement.", "With spin–orbit coupling a gap in r²SCAN is usually too narrow, so it needn't be nearer the real one than the gap without."], "caution": "The crystal's structure or ground state is in some doubt; see the notes after the results.", "values": {"spontaneous_polarisation_μC_per_cm2": 0}, "structure": {"cell": {"a": 7.02, "b": 8.006, "c": 6.972, "beta": 109.76}, "sites": [["K", "4e", 0.4941, 0.1191, 0.2287], ["U", "4e", 0.0064, 0.6228, 0.7776], ["O", "2a", 0, 0, 0], ["O", "4e", 0.0173, 0.6383, 0.1098], ["O", "4e", 0.2748, 0.1376, 0.8155], ["O", "4e", 0.2876, 0.6202, 0.8713]], "relaxed_in": "r²SCAN", "starting_structure": "a measured one from the Crystallography Open Database"}, "ground_state": {"method": "r²SCAN", "program": "dft", "energy_above_hull_meV_per_atom": 0, "magnetic_order": "none"}, "notes_on_the_results": {"notes": ["The polar starting structure relaxes into one that isn't polar, and so has nothing to reverse.", "The remaining notes are on the crystal's structure and ground state.", "Its volume ends 5% larger than in the measured structure from which it began, which is beyond the usual error.", "The crystal's relaxation began in space group P2_1 with 22 atoms in the primitive cell, and ended within 0.03 Å of the higher symmetry of space group P2_1/c."]}}